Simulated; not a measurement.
{"formula": "MnIr2Al3", "space_group": "P4/mmm", "property": "relaxed structure and formation energy", "method": {"name": "r²SCAN", "program": "our DFT code", "known_error": "On magnetic metals in our tests, it missed measured formation enthalpies by 0.08 eV per atom and volumes by 2% on average. Its competing phases and elements may have used any of our builds. Put on one zero, their energies agreed within 0.13 meV per atom in nine of ten, but about one magnetic run in fifty ended in another state."}, "notes": ["A learned potential took the relaxation's first steps, and DFT finished it. No distortion of lower symmetry was looked for, except any that an order of spins or orbitals brings, so the crystal may be unstable against one.", "The values with spin–orbit coupling rest on a further run, with no atom moved and the spins started along c. All the others leave it out. In our tests on six compounds, our DFT code and VASP differed by 0.01 eV per atom on average in the coupling's effect on the formation energy.", "The hull is built from a list of measured and predicted phases of these elements, in the same method. Most of those were relaxed by a learned potential and then loosely by DFT, which in a few left the potential's cell as it was.", "In our tests the cohesive energies of 22 transition metals missed by 0.4 eV per atom on average, and a compound carries its elements' errors in proportion.", "The states at the Fermi level are averaged over about 0.1 eV.", "A label such as Al1 counts that element's sites, in the structure's order.", "The formation energy is relative to antiferromagnetic δ-Mn (lower in r²SCAN than its usual form), fcc Ir and fcc Al.", "Our list of phases has no other structure of this formula, so none was compared.", "r²SCAN can give a metal moments that are too large, or that the real one lacks, and can choose the wrong order."], "caution": "Some of these results are doubtful; see the notes after them.", "values": {"formation_energy_eV_per_atom": -0.783, "energy_above_hull_meV_per_atom": 64, "cohesive_energy_eV_per_atom": 5.49, "band_gap_eV": 0.0, "states_at_fermi_level_per_eV_per_atom": 0.24, "unenhanced_sommerfeld_coefficient_mJ_per_K2_per_mol_of_atoms": 0.57, "density_g_per_cm3": 10.62, "volume_Å3_per_atom": 13.56, "magnetic_order": "antiferromagnetic", "kind_of_order_is_decided_in_this_method": false, "net_moment_μB_per_formula_unit": 0.0, "formation_energy_with_spin_orbit_eV_per_atom": -0.764, "band_gap_with_spin_orbit_eV": 0.0, "states_at_fermi_level_with_spin_orbit_per_eV_per_atom": 0.24, "dimensions_of_bonding": 3, "is_polar": false, "nearest_neighbours_Å": {"Ir–Al": 2.58, "Mn–Al": 2.65}, "neighbours": {"Mn": "8 Al at 2.65 Å and 4 Mn at 2.93 Å", "Ir": "8 Al (4 at 2.58 and 4 at 2.59 Å) and 5 Ir (4 at 2.93 and 1 at 3.09 Å)", "Al1": "8 Ir at 2.58 Å and 4 Al at 2.93 Å", "Al2": "4 Ir at 2.59 Å, 4 Mn at 2.65 Å and 4 Al at 2.93 Å"}, "shortest_distances_of_other_pairs_Å": {"Mn–Ir": 3.21}, "lowest_mixture_of_other_formulas": [{"formula": "MnIr2Al4", "space_group": "R-3m", "share_of_atoms": 0.667, "formation_energy_eV_per_atom": -0.848, "structure_is_from": "Alexandria"}, {"formula": "IrAl", "space_group": "Pm-3m", "share_of_atoms": 0.238, "formation_energy_eV_per_atom": -1.037, "structure_is_from": "the Materials Project"}, {"formula": "Mn3Ir", "space_group": "Pm-3m", "share_of_atoms": 0.095, "formation_energy_eV_per_atom": -0.363, "structure_is_by_analogy": true}], "energy_above_that_mixture_meV_per_atom": 64}, "structure": {"cell": {"a": 2.926, "c": 9.506}, "sites": [["Mn", "1a", 0, 0, 0], ["Ir", "2g", 0, 0, 0.3373], ["Al", "1d", 0.5, 0.5, 0.5], ["Al", "2h", 0.5, 0.5, 0.1735]], "relaxed_in": "r²SCAN", "before_relaxation": {"source": "a calculated one from the Alexandria database", "space_group": "P4/mmm", "cell": {"a": 2.974, "c": 9.072}, "sites": [["Mn", "1a", 0, 0, 0], ["Ir", "2g", 0, 0, 0.3314], ["Al", "1d", 0.5, 0.5, 0.5], ["Al", "2h", 0.5, 0.5, 0.1596]]}}, "notes_on_the_results": {"notes": ["The magnetic order is undecided, since the lowest states are too close to rank with confidence.", "Its electrons could fill whole bands, but these overlap the next by at least 1.75 eV."]}, "run_times": {"relaxation_and_ground_state": ["The learned potential PET-OMat, first guess at the structure, which DFT may not use (6 atoms): 12 s on 4 vCPUs (Intel Xeon).", "Our DFT code, r²SCAN single point, 11 runs: from 4 s (6 atoms, 392 k-points, light settings) to 21 s (6 atoms, 1,152 k-points, spin-polarised) on 4 vCPUs (Intel Xeon), summing to 2.3 min.", "Our DFT code, r²SCAN single point, 4 runs (spin-polarised): from 8 s (24 atoms, 108 k-points, light settings) to 35 s (24 atoms, 144 k-points, light settings) on 16 vCPUs, summing to 82 s.", "Our DFT code, r²SCAN relaxation, 4 runs (spin-polarised): from 17 s (6 atoms, 486 k-points, 7 steps) to 39 s (24 atoms, 126 k-points, 7 steps) on 16 vCPUs (Intel Xeon), summing to 1.7 min.", "Our DFT code, r²SCAN single point, 2 runs (12 atoms, spin-polarised, light settings): 22 s (196 k-points) and 24 s (200 k-points) on 4 vCPUs (Intel Xeon).", "Our DFT code, r²SCAN relaxation (12 atoms, 243 k-points, spin-polarised, 7 steps): 38 s on 16 vCPUs (AMD EPYC).", "Our DFT code, r²SCAN single point with band energies (12 atoms, 576 k-points, bands at 155 k-points, spin-polarised): 23 s on 16 vCPUs (Intel Xeon).", "Our DFT code, r²SCAN single point with density of states (12 atoms, 100 k-points, 800-point k-mesh for the density of states, spin-polarised): 12 s on 16 vCPUs (Intel Xeon).", "Our DFT code, r²SCAN+SOC single point with density of states (12 atoms, 100 k-points, 800-point k-mesh for the density of states): 22 s on 16 vCPUs (Intel Xeon).", "Together these used 87 vCPU-minutes."]}}